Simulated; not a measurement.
{"material": "amorphous Zr₀.₇La₀.₃O₁.₅₉N₀.₁₈ on 4H-SiC", "family": "amorphous insulators on GaN and silicon carbide", "design": {"channel": "4H-SiC", "host": "Zr", "guest": "La", "share": 0.3, "nitrogen": 0.1}, "what": "one periodic stack of amorphous Zr₀.₇La₀.₃O₁.₅₉N₀.₁₈ and 4H-SiC(0001), with two interfaces", "formula": "La10Zr23C120H24N6O64Si120", "method": "Quenched from the melt with the learned potential PET-MAD, and partly relaxed in r²SCAN with the channel's inner planes held. The barriers use this stack's line-up, HSE06 edges for the channel, and dielectric-dependent PBE0 edges for the vibrating glass. The channel is two mirrored halves, whose backs are capped with hydrogen and face each other across a gap.", "check_against_measurements": {"summary": "Barriers for holes were compared with 18 photoemission values from three groups, mostly of simple oxides on GaN. A change of insulator within one group's values was 0.63 eV off, against 1.03 eV for predicting no change, but among the metal oxides alone it was hardly better than predicting no change. Barriers for electrons failed the same check (1.6 eV off, no better than no change), and oxynitrides, the interface's own dipole and the other properties are unchecked.", "properties": {"barrier for holes": {"bar": "missed, with an error in a change of 0.63 eV, where 0.5 was allowed and predicting no change gives 1.03", "least_change_taken_as_resolved": "0.65 eV"}}, "failed": {"barrier for electrons": "an error in a change of 1.63 eV, against a bar of 0.50 and 1.60 for predicting no change"}}, "known_limit": "Against 12 measured cases on GaN and SiC, ten of this method's conduction edges were within about 0.8 eV, as often high as low. MgO's was about 3 eV too low, and that of an oxide of Al and Ti 1.5 eV too high. So a change in the barrier for electrons between insulators was no better than predicting none.", "caveats": ["By our own rule, a cell is partly crystallised if its cations' strongest Bragg peak is over half a perfect crystal's. Glassy ones have 0.15 to 0.4 of it, and some lie between.", "The hybrid's gaps of these glasses can miss those of real films by about 2 eV either way. Silica's is 9.9 eV against a measured 8.9 (Afanas'ev and Stesmans, 2000), and MgO's barriers on GaN are 2.3 eV for holes and 0.1 for electrons, against a measured 1.2 and 2.8 (Supardan and colleagues, 2019)."], "quench_ps": 13.8, "partly_crystallised": false, "strongest_bragg_peak_of_the_cations": 0.495, "barriers_ev": {"electrons": -0.13, "holes": 1.705}, "r2scan_gap_at_one_k_point_ev": 2.342, "largest_force_left_ev_angstrom": 0.192, "structure_from_learned_potential": {"lattice_angstrom": [[9.228, 5.328, 0.0], [-9.228, 5.328, 0.0], [0.0, 0.0, 44.717]], "sites_fractional": [["Si", 0.002, 0.5012, 0.6121], ["Si", 0.1664, 0.8394, 0.6136], ["Si", 0.9962, 1.0, 0.6108], ["Si", 0.1667, 0.3308, 0.6131], ["Si", 0.3311, 0.6708, 0.6164], ["Si", 0.3346, 0.1698, 0.6113], ["Si", 0.4998, 0.5051, 0.6127], ["Si", 0.6673, 0.841, 0.6157], ["Si", 0.5007, 0.0031, 0.6145], ["Si", 0.666, 0.3365, 0.6128], ["Si", 0.8329, 0.6684, 0.6142], ["Si", 0.8386, 0.1736, 0.6108], ["C", 0.1672, 0.6712, 0.5999], ["C", 0.3345, 0.0031, 0.5989], ["C", 0.1657, 0.1659, 0.5983], ["C", 0.3312, 0.5027, 0.6004], ["C", 0.4985, 0.8342, 0.6005], ["C", 0.5005, 0.3375, 0.5985], ["C", 0.6681, 0.672, 0.6004], ["C", 0.8321, 0.0026, 0.5982], ["C", 0.6675, 0.1706, 0.599], ["C", 0.8339, 0.5028, 0.5995], ["C", 0.9973, 0.8332, 0.599], ["C", 0.0055, 0.3377, 0.5979], ["Si", 0.1675, 0.6678, 0.5572], ["Si", 0.3337, 0.0002, 0.5567], ["Si", 0.1664, 0.1666, 0.5561], ["Si", 0.3328, 0.5011, 0.5573], ["Si", 0.4994, 0.833, 0.5577], ["Si", 0.5003, 0.334, 0.5563], ["Si", 0.6671, 0.6681, 0.5573], ["Si", 0.8323, 0.9998, 0.5563], ["Si", 0.6663, 0.167, 0.5567], ["Si", 0.8333, 0.5007, 0.5568], ["Si", 0.9992, 0.8327, 0.5565], ["Si", 0.0014, 0.3343, 0.5561], ["C", 0.1667, 0.5, 0.5426], ["C", 0.3333, 0.8333, 0.5426], ["C", 0.1667, 1.0, 0.5426], ["C", 0.3333, 0.3333, 0.5426], ["C", 0.5, 0.6667, 0.5426], ["C", 0.5, 0.1667, 0.5426], ["C", 0.6667, 0.5, 0.5426], ["C", 0.8333, 0.8333, 0.5426], ["C", 0.6667, 1.0, 0.5426], ["C", 0.8333, 0.3333, 0.5426], ["C", 0.0, 0.6667, 0.5426], ["C", 0.0, 0.1667, 0.5426], ["Si", 0.1667, 0.5, 0.5002], ["Si", 0.3333, 0.8333, 0.5002], ["Si", 0.1667, 1.0, 0.5002], ["Si", 0.3333, 0.3333, 0.5002], ["Si", 0.5, 0.6667, 0.5002], ["Si", 0.5, 0.1667, 0.5002], ["Si", 0.6667, 0.5, 0.5002], ["Si", 0.8333, 0.8333, 0.5002], ["Si", 0.6667, 1.0, 0.5002], ["Si", 0.8333, 0.3333, 0.5002], ["Si", 0.0, 0.6667, 0.5002], ["Si", 0.0, 0.1667, 0.5002], ["C", 0.1667, 0.6667, 0.4861], ["C", 0.3333, 0.0, 0.4861], ["C", 0.1667, 0.1667, 0.4861], ["C", 0.3333, 0.5, 0.4861], ["C", 0.5, 0.8333, 0.4861], ["C", 0.5, 0.3333, 0.4861], ["C", 0.6667, 0.6667, 0.4861], ["C", 0.8333, 0.0, 0.4861], ["C", 0.6667, 0.1667, 0.4861], ["C", 0.8333, 0.5, 0.4861], ["C", 0.0, 0.8333, 0.4861], ["C", 0.0, 0.3333, 0.4861], ["Si", 0.1667, 0.6667, 0.4439], ["Si", 0.3333, 0.0, 0.4439], ["Si", 0.1667, 0.1667, 0.4439], ["Si", 0.3333, 0.5, 0.4439], ["Si", 0.5, 0.8333, 0.4439], ["Si", 0.5, 0.3333, 0.4439], ["Si", 0.6667, 0.6667, 0.4439], ["Si", 0.8333, 0.0, 0.4439], ["Si", 0.6667, 0.1667, 0.4439], ["Si", 0.8333, 0.5, 0.4439], ["Si", 0.0, 0.8333, 0.4439], ["Si", 0.0, 0.3333, 0.4439], ["C", 1.0, 0.5, 0.43], ["C", 0.1667, 0.8333, 0.43], ["C", 0.0, 0.0, 0.43], ["C", 0.1667, 0.3333, 0.43], ["C", 0.3333, 0.6667, 0.43], ["C", 0.3333, 0.1667, 0.43], ["C", 0.5, 0.5, 0.43], ["C", 0.6667, 0.8333, 0.43], ["C", 0.5, 1.0, 0.43], ["C", 0.6667, 0.3333, 0.43], ["C", 0.8333, 0.6667, 0.43], ["C", 0.8333, 0.1667, 0.43], ["Si", 1.0, 0.5, 0.3876], ["Si", 0.1667, 0.8333, 0.3876], ["Si", 0.0, 0.0, 0.3876], ["Si", 0.1667, 0.3333, 0.3876], ["Si", 0.3333, 0.6667, 0.3876], ["Si", 0.3333, 0.1667, 0.3876], ["Si", 0.5, 0.5, 0.3876], ["Si", 0.6667, 0.8333, 0.3876], ["Si", 0.5, 1.0, 0.3876], ["Si", 0.6667, 0.3333, 0.3876], ["Si", 0.8333, 0.6667, 0.3876], ["Si", 0.8333, 0.1667, 0.3876], ["C", 0.1667, 0.6667, 0.3735], ["C", 0.3333, 0.0, 0.3735], ["C", 0.1667, 0.1667, 0.3735], ["C", 0.3333, 0.5, 0.3735], ["C", 0.5, 0.8333, 0.3735], ["C", 0.5, 0.3333, 0.3735], ["C", 0.6667, 0.6667, 0.3735], ["C", 0.8333, 0.0, 0.3735], ["C", 0.6667, 0.1667, 0.3735], ["C", 0.8333, 0.5, 0.3735], ["C", 0.0, 0.8333, 0.3735], ["C", 0.0, 0.3333, 0.3735], ["H", 0.1667, 0.6667, 0.3496], ["H", 0.3333, 0.0, 0.3496], ["H", 0.1667, 0.1667, 0.3496], ["H", 0.3333, 0.5, 0.3496], ["H", 0.5, 0.8333, 0.3496], ["H", 0.5, 0.3333, 0.3496], ["H", 0.6667, 0.6667, 0.3496], ["H", 0.8333, 0.0, 0.3496], ["H", 0.6667, 0.1667, 0.3496], ["H", 0.8333, 0.5, 0.3496], ["H", 0.0, 0.8333, 0.3496], ["H", 0.0, 0.3333, 0.3496], ["Si", 0.9956, 0.4954, 1.0], ["Si", 0.1656, 0.8326, 0.0002], ["Si", 0.0037, 0.0018, 0.0004], ["Si", 0.1672, 0.334, 0.0015], ["Si", 0.3268, 0.661, 0.9993], ["Si", 0.3368, 0.1702, 0.9985], ["Si", 0.5014, 0.5047, 0.0011], ["Si", 0.6758, 0.8371, 0.997], ["Si", 0.4969, 0.9977, 0.9991], ["Si", 0.6645, 0.3355, 0.0013], ["Si", 0.8339, 0.6649, 0.0013], ["Si", 0.8321, 0.169, 0.002], ["C", 0.1631, 0.6643, 0.0136], ["C", 0.3329, 0.0008, 0.0137], ["C", 0.1698, 0.1677, 0.0138], ["C", 0.3333, 0.5011, 0.0147], ["C", 0.5006, 0.8306, 0.0115], ["C", 0.4992, 0.3358, 0.0145], ["C", 0.6691, 0.6705, 0.014], ["C", 0.8355, 0.0024, 0.0138], ["C", 0.6631, 0.1658, 0.014], ["C", 0.833, 0.4986, 0.0148], ["C", 0.0004, 0.8338, 0.0142], ["C", 0.9994, 0.3331, 0.0151], ["Si", 0.166, 0.6662, 0.0561], ["Si", 0.3334, 0.0004, 0.056], ["Si", 0.1675, 0.1667, 0.0562], ["Si", 0.3335, 0.5006, 0.0566], ["Si", 0.5003, 0.8326, 0.0552], ["Si", 0.4995, 0.3335, 0.0564], ["Si", 0.667, 0.6679, 0.0562], ["Si", 0.8333, 0.9999, 0.0562], ["Si", 0.6655, 0.1662, 0.0564], ["Si", 0.8334, 0.4997, 0.0567], ["Si", 0.0003, 0.8336, 0.0564], ["Si", 0.9999, 0.3334, 0.0568], ["C", 0.1667, 0.5, 0.0703], ["C", 0.3333, 0.8333, 0.0703], ["C", 0.1667, 1.0, 0.0703], ["C", 0.3333, 0.3333, 0.0703], ["C", 0.5, 0.6667, 0.0703], ["C", 0.5, 0.1667, 0.0703], ["C", 0.6667, 0.5, 0.0703], ["C", 0.8333, 0.8333, 0.0703], ["C", 0.6667, 1.0, 0.0703], ["C", 0.8333, 0.3333, 0.0703], ["C", 0.0, 0.6667, 0.0703], ["C", 0.0, 0.1667, 0.0703], ["Si", 0.1667, 0.5, 0.1126], ["Si", 0.3333, 0.8333, 0.1126], ["Si", 0.1667, 1.0, 0.1126], ["Si", 0.3333, 0.3333, 0.1126], ["Si", 0.5, 0.6667, 0.1126], ["Si", 0.5, 0.1667, 0.1126], ["Si", 0.6667, 0.5, 0.1126], ["Si", 0.8333, 0.8333, 0.1126], ["Si", 0.6667, 1.0, 0.1126], ["Si", 0.8333, 0.3333, 0.1126], ["Si", 0.0, 0.6667, 0.1126], ["Si", 0.0, 0.1667, 0.1126], ["C", 0.1667, 0.6667, 0.1267], ["C", 0.3333, 0.0, 0.1267], ["C", 0.1667, 0.1667, 0.1267], ["C", 0.3333, 0.5, 0.1267], ["C", 0.5, 0.8333, 0.1267], ["C", 0.5, 0.3333, 0.1267], ["C", 0.6667, 0.6667, 0.1267], ["C", 0.8333, 0.0, 0.1267], ["C", 0.6667, 0.1667, 0.1267], ["C", 0.8333, 0.5, 0.1267], ["C", 0.0, 0.8333, 0.1267], ["C", 0.0, 0.3333, 0.1267], ["Si", 0.1667, 0.6667, 0.1689], ["Si", 0.3333, 0.0, 0.1689], ["Si", 0.1667, 0.1667, 0.1689], ["Si", 0.3333, 0.5, 0.1689], ["Si", 0.5, 0.8333, 0.1689], ["Si", 0.5, 0.3333, 0.1689], ["Si", 0.6667, 0.6667, 0.1689], ["Si", 0.8333, 0.0, 0.1689], ["Si", 0.6667, 0.1667, 0.1689], ["Si", 0.8333, 0.5, 0.1689], ["Si", 0.0, 0.8333, 0.1689], ["Si", 0.0, 0.3333, 0.1689], ["C", 1.0, 0.5, 0.1829], ["C", 0.1667, 0.8333, 0.1829], ["C", 0.0, 0.0, 0.1829], ["C", 0.1667, 0.3333, 0.1829], ["C", 0.3333, 0.6667, 0.1829], ["C", 0.3333, 0.1667, 0.1829], ["C", 0.5, 0.5, 0.1829], ["C", 0.6667, 0.8333, 0.1829], ["C", 0.5, 1.0, 0.1829], ["C", 0.6667, 0.3333, 0.1829], ["C", 0.8333, 0.6667, 0.1829], ["C", 0.8333, 0.1667, 0.1829], ["Si", 1.0, 0.5, 0.2252], ["Si", 0.1667, 0.8333, 0.2252], ["Si", 0.0, 0.0, 0.2252], ["Si", 0.1667, 0.3333, 0.2252], ["Si", 0.3333, 0.6667, 0.2252], ["Si", 0.3333, 0.1667, 0.2252], ["Si", 0.5, 0.5, 0.2252], ["Si", 0.6667, 0.8333, 0.2252], ["Si", 0.5, 1.0, 0.2252], ["Si", 0.6667, 0.3333, 0.2252], ["Si", 0.8333, 0.6667, 0.2252], ["Si", 0.8333, 0.1667, 0.2252], ["C", 0.1667, 0.6667, 0.2393], ["C", 0.3333, 0.0, 0.2393], ["C", 0.1667, 0.1667, 0.2393], ["C", 0.3333, 0.5, 0.2393], ["C", 0.5, 0.8333, 0.2393], ["C", 0.5, 0.3333, 0.2393], ["C", 0.6667, 0.6667, 0.2393], ["C", 0.8333, 0.0, 0.2393], ["C", 0.6667, 0.1667, 0.2393], ["C", 0.8333, 0.5, 0.2393], ["C", 0.0, 0.8333, 0.2393], ["C", 0.0, 0.3333, 0.2393], ["H", 0.1667, 0.6667, 0.2633], ["H", 0.3333, 0.0, 0.2633], ["H", 0.1667, 0.1667, 0.2633], ["H", 0.3333, 0.5, 0.2633], ["H", 0.5, 0.8333, 0.2633], ["H", 0.5, 0.3333, 0.2633], ["H", 0.6667, 0.6667, 0.2633], ["H", 0.8333, 0.0, 0.2633], ["H", 0.6667, 0.1667, 0.2633], ["H", 0.8333, 0.5, 0.2633], ["H", 0.0, 0.8333, 0.2633], ["H", 0.0, 0.3333, 0.2633], ["O", 0.9978, 0.4899, 0.6489], ["O", 0.7867, 0.7389, 0.7197], ["N", 0.3516, 0.178, 0.9595], ["Zr", 0.0108, 0.8874, 0.8749], ["Zr", 0.6976, 0.0693, 0.6739], ["Zr", 0.8314, 0.84, 0.6783], ["Zr", 0.9674, 0.6955, 0.8133], ["O", 0.5675, 0.0744, 0.7129], ["O", 0.8707, 0.9254, 0.9034], ["O", 0.7565, 0.8935, 0.7657], ["O", 0.8442, 0.4146, 0.7589], ["O", 0.334, 0.2133, 0.8158], ["O", 0.2817, 0.5738, 0.9015], ["O", 0.1319, 0.0958, 0.7607], ["O", 0.662, 0.1346, 0.7688], ["O", 0.5828, 0.6218, 0.7931], ["Zr", 0.4975, 0.3576, 0.6761], ["La", 0.2479, 0.722, 0.8557], ["O", 0.984, 0.4732, 0.9631], ["O", 0.3026, 0.6408, 0.9625], ["O", 0.6473, 0.2294, 0.8534], ["Zr", 0.5229, 0.417, 0.8015], ["O", 0.8347, 0.6568, 0.9652], ["Zr", 0.1184, 0.1328, 0.8067], ["O", 0.7693, 0.0606, 0.842], ["La", 0.3205, 0.8779, 0.6848], ["Zr", 0.1542, 0.1306, 0.677], ["O", 0.3449, 0.1723, 0.7042], ["La", 0.1727, 0.4724, 0.6876], ["O", 0.4314, 0.9565, 0.9044], ["Zr", 0.9427, 0.8943, 0.7491], ["O", 0.3309, 0.4018, 0.7765], ["O", 0.4204, 0.9544, 0.844], ["O", 0.9425, 0.4182, 0.9062], ["Zr", 0.6413, 0.9696, 0.7416], ["O", 0.1255, 0.6291, 0.7964], ["Zr", 0.8667, 0.502, 0.6798], ["O", 0.8165, 0.3084, 0.6999], ["O", 0.0512, 0.2469, 0.915], ["Zr", 0.4341, 0.5438, 0.8744], ["O", 0.4066, 0.4472, 0.7082], ["O", 0.7393, 0.4812, 0.8101], ["La", 0.7221, 0.8365, 0.819], ["O", 0.1214, 0.8438, 0.8419], ["Zr", 0.2005, 0.4765, 0.7944], ["Zr", 0.6674, 0.2806, 0.7334], ["La", 0.3777, 0.1631, 0.8629], ["O", 0.9927, 0.9957, 0.6483], ["O", 0.9705, 0.5452, 0.8442], ["Zr", 0.4827, 0.3637, 0.9343], ["O", 0.6165, 0.3153, 0.9093], ["O", 0.6638, 0.3429, 0.9647], ["O", 0.1989, 0.9952, 0.8992], ["O", 0.9608, 0.9177, 0.8008], ["Zr", 0.7753, 0.2961, 0.9323], ["O", 0.8364, 0.6701, 0.6527], ["O", 0.3606, 0.3467, 0.898], ["O", 0.3364, 0.1843, 0.6486], ["O", 0.7745, 0.9876, 0.7078], ["Zr", 0.5964, 0.0229, 0.8686], ["O", 0.5179, 0.3271, 0.7584], ["O", 0.0075, 0.0074, 0.9637], ["N", 0.6872, 0.8664, 0.654], ["Zr", 0.7832, 0.732, 0.9305], ["Zr", 0.0361, 0.5843, 0.7491], ["O", 0.1673, 0.8561, 0.6497], ["O", 0.1702, 0.8366, 0.9634], ["O", 0.6662, 0.4393, 0.7055], ["La", 0.9796, 0.2455, 0.8669], ["O", 0.9819, 0.7387, 0.766], ["O", 0.1616, 0.4931, 0.7494], ["O", 0.5049, 0.5124, 0.9645], ["La", 0.4907, 0.798, 0.9301], ["La", 0.5612, 0.6251, 0.7401], ["O", 0.6034, 0.594, 0.9079], ["O", 0.8563, 0.1887, 0.6469], ["O", 0.4987, 0.5027, 0.6495], ["O", 0.6634, 0.3511, 0.6499], ["O", 0.8283, 0.1772, 0.9646], ["Zr", 0.1314, 0.4566, 0.9343], ["O", 0.1655, 0.3429, 0.9654], ["O", 0.9209, 0.7079, 0.9018], ["O", 0.0307, 0.9564, 0.7052], ["Zr", 0.2964, 0.2705, 0.7385], ["O", 0.1634, 0.3086, 0.6502], ["N", 0.0456, 0.2823, 0.8097], ["Zr", 0.8982, 0.0663, 0.9364], ["O", 0.5323, 0.7804, 0.8718], ["O", 0.3155, 0.6686, 0.6534], ["La", 0.798, 0.288, 0.8066], ["O", 0.4693, 0.7821, 0.7358], ["O", 0.5226, 0.4497, 0.8485], ["La", 0.7613, 0.4947, 0.8697], ["O", 0.8387, 0.7342, 0.8455], ["O", 0.4841, 0.9888, 0.9623], ["O", 0.3051, 0.5415, 0.8375], ["N", 0.7043, 0.8513, 0.9581], ["O", 0.0781, 0.0929, 0.8531], ["N", 0.0497, 0.6193, 0.7051], ["Zr", 0.3077, 0.9919, 0.937], ["O", 0.1353, 0.248, 0.7094], ["O", 0.7463, 0.1136, 0.9076], ["N", 0.5058, 0.0082, 0.6526]]}, "structure_after_r2scan": {"lattice_angstrom": [[9.228, 5.328, 0.0], [-9.228, 5.328, 0.0], [0.0, 0.0, 44.717]], "sites_fractional": [["Si", 0.0013, 0.4987, 0.6123], ["Si", 0.1664, 0.838, 0.6132], ["Si", 0.9955, 0.998, 0.6103], ["Si", 0.1662, 0.3289, 0.6133], ["Si", 0.3312, 0.6684, 0.6158], ["Si", 0.3343, 0.1677, 0.6107], ["Si", 0.5, 0.502, 0.6129], ["Si", 0.6674, 0.8378, 0.615], ["Si", 0.5007, 0.0008, 0.6141], ["Si", 0.6668, 0.3346, 0.6123], ["Si", 0.8335, 0.6655, 0.6138], ["Si", 0.8373, 0.1707, 0.6107], ["C", 0.1666, 0.6692, 0.5999], ["C", 0.3347, 0.0014, 0.5986], ["C", 0.1654, 0.1644, 0.5982], ["C", 0.3318, 0.5006, 0.6005], ["C", 0.4985, 0.8321, 0.6001], ["C", 0.5007, 0.3356, 0.5983], ["C", 0.6679, 0.6688, 0.6003], ["C", 0.832, 0.001, 0.5978], ["C", 0.6672, 0.1685, 0.5987], ["C", 0.8343, 0.5007, 0.5992], ["C", 0.9975, 0.8317, 0.5987], ["C", 0.0047, 0.3356, 0.5981], ["Si", 0.1671, 0.6674, 0.5572], ["Si", 0.3338, 0.9999, 0.5566], ["Si", 0.1662, 0.1663, 0.5561], ["Si", 0.3328, 0.5005, 0.5573], ["Si", 0.4995, 0.8326, 0.5575], ["Si", 0.5004, 0.3337, 0.5563], ["Si", 0.667, 0.6674, 0.5573], ["Si", 0.8323, 0.9995, 0.5562], ["Si", 0.6662, 0.1667, 0.5566], ["Si", 0.8335, 0.5003, 0.5567], ["Si", 0.9992, 0.8323, 0.5565], ["Si", 0.0014, 0.334, 0.5562], ["C", 0.1667, 0.5, 0.5426], ["C", 0.3333, 0.8333, 0.5426], ["C", 0.1667, 1.0, 0.5426], ["C", 0.3333, 0.3333, 0.5426], ["C", 0.5, 0.6667, 0.5426], ["C", 0.5, 0.1667, 0.5426], ["C", 0.6667, 0.5, 0.5426], ["C", 0.8333, 0.8333, 0.5426], ["C", 0.6667, 1.0, 0.5426], ["C", 0.8333, 0.3333, 0.5426], ["C", 0.0, 0.6667, 0.5426], ["C", 0.0, 0.1667, 0.5426], ["Si", 0.1667, 0.5, 0.5002], ["Si", 0.3333, 0.8333, 0.5002], ["Si", 0.1667, 1.0, 0.5002], ["Si", 0.3333, 0.3333, 0.5002], ["Si", 0.5, 0.6667, 0.5002], ["Si", 0.5, 0.1667, 0.5002], ["Si", 0.6667, 0.5, 0.5002], ["Si", 0.8333, 0.8333, 0.5002], ["Si", 0.6667, 1.0, 0.5002], ["Si", 0.8333, 0.3333, 0.5002], ["Si", 0.0, 0.6667, 0.5002], ["Si", 0.0, 0.1667, 0.5002], ["C", 0.1667, 0.6667, 0.4861], ["C", 0.3333, 0.0, 0.4861], ["C", 0.1667, 0.1667, 0.4861], ["C", 0.3333, 0.5, 0.4861], ["C", 0.5, 0.8333, 0.4861], ["C", 0.5, 0.3333, 0.4861], ["C", 0.6667, 0.6667, 0.4861], ["C", 0.8333, 0.0, 0.4861], ["C", 0.6667, 0.1667, 0.4861], ["C", 0.8333, 0.5, 0.4861], ["C", 0.0, 0.8333, 0.4861], ["C", 0.0, 0.3333, 0.4861], ["Si", 0.1667, 0.6667, 0.4439], ["Si", 0.3333, 0.0, 0.4439], ["Si", 0.1667, 0.1667, 0.4439], ["Si", 0.3333, 0.5, 0.4439], ["Si", 0.5, 0.8333, 0.4439], ["Si", 0.5, 0.3333, 0.4439], ["Si", 0.6667, 0.6667, 0.4439], ["Si", 0.8333, 0.0, 0.4439], ["Si", 0.6667, 0.1667, 0.4439], ["Si", 0.8333, 0.5, 0.4439], ["Si", 0.0, 0.8333, 0.4439], ["Si", 0.0, 0.3333, 0.4439], ["C", 1.0, 0.5, 0.43], ["C", 0.1667, 0.8333, 0.43], ["C", 0.0, 0.0, 0.43], ["C", 0.1667, 0.3333, 0.43], ["C", 0.3333, 0.6667, 0.43], ["C", 0.3333, 0.1667, 0.43], ["C", 0.5, 0.5, 0.43], ["C", 0.6667, 0.8333, 0.43], ["C", 0.5, 1.0, 0.43], ["C", 0.6667, 0.3333, 0.43], ["C", 0.8333, 0.6667, 0.43], ["C", 0.8333, 0.1667, 0.43], ["Si", 1.0, 0.5, 0.3876], ["Si", 0.1667, 0.8333, 0.3876], ["Si", 0.0, 0.0, 0.3876], ["Si", 0.1667, 0.3333, 0.3876], ["Si", 0.3333, 0.6667, 0.3876], ["Si", 0.3333, 0.1667, 0.3876], ["Si", 0.5, 0.5, 0.3876], ["Si", 0.6667, 0.8333, 0.3876], ["Si", 0.5, 1.0, 0.3876], ["Si", 0.6667, 0.3333, 0.3876], ["Si", 0.8333, 0.6667, 0.3876], ["Si", 0.8333, 0.1667, 0.3876], ["C", 0.1667, 0.6667, 0.3735], ["C", 0.3333, 0.0, 0.3735], ["C", 0.1667, 0.1667, 0.3735], ["C", 0.3333, 0.5, 0.3735], ["C", 0.5, 0.8333, 0.3735], ["C", 0.5, 0.3333, 0.3735], ["C", 0.6667, 0.6667, 0.3735], ["C", 0.8333, 0.0, 0.3735], ["C", 0.6667, 0.1667, 0.3735], ["C", 0.8333, 0.5, 0.3735], ["C", 0.0, 0.8333, 0.3735], ["C", 0.0, 0.3333, 0.3735], ["H", 0.1667, 0.6667, 0.3496], ["H", 0.3333, 0.0, 0.3496], ["H", 0.1667, 0.1667, 0.3496], ["H", 0.3333, 0.5, 0.3496], ["H", 0.5, 0.8333, 0.3496], ["H", 0.5, 0.3333, 0.3496], ["H", 0.6667, 0.6667, 0.3496], ["H", 0.8333, 0.0, 0.3496], ["H", 0.6667, 0.1667, 0.3496], ["H", 0.8333, 0.5, 0.3496], ["H", 0.0, 0.8333, 0.3496], ["H", 0.0, 0.3333, 0.3496], ["Si", 0.9972, 0.4969, 0.0004], ["Si", 0.1654, 0.8309, 0.0001], ["Si", 0.0007, 0.001, 0.0001], ["Si", 0.1679, 0.3311, 0.0014], ["Si", 0.3251, 0.6582, 0.9997], ["Si", 0.3304, 0.1644, 0.9996], ["Si", 0.5006, 0.501, 0.0007], ["Si", 0.6729, 0.8317, 0.9965], ["Si", 0.4967, 0.9982, 0.9986], ["Si", 0.6617, 0.3336, 0.0004], ["Si", 0.8342, 0.6637, 0.0012], ["Si", 0.8297, 0.1666, 0.0011], ["C", 0.1636, 0.6644, 0.0142], ["C", 0.3325, 0.9981, 0.0138], ["C", 0.166, 0.1648, 0.0145], ["C", 0.3332, 0.4989, 0.0147], ["C", 0.4994, 0.8297, 0.0107], ["C", 0.4967, 0.3325, 0.0143], ["C", 0.668, 0.6669, 0.0138], ["C", 0.8322, 0.9996, 0.0135], ["C", 0.6624, 0.1652, 0.0137], ["C", 0.8315, 0.4965, 0.0144], ["C", 0.0001, 0.8333, 0.0138], ["C", 0.9991, 0.3311, 0.0143], ["Si", 0.1661, 0.6663, 0.0563], ["Si", 0.3334, 0.9998, 0.0561], ["Si", 0.1666, 0.1662, 0.0565], ["Si", 0.3335, 0.4999, 0.0565], ["Si", 0.5002, 0.8325, 0.055], ["Si", 0.4992, 0.333, 0.0563], ["Si", 0.6668, 0.6672, 0.0561], ["Si", 0.8327, 0.9994, 0.0559], ["Si", 0.6653, 0.1661, 0.0562], ["Si", 0.8329, 0.4991, 0.0565], ["Si", 0.0003, 0.8336, 0.0562], ["Si", 0.9998, 0.3328, 0.0565], ["C", 0.1667, 0.5, 0.0703], ["C", 0.3333, 0.8333, 0.0703], ["C", 0.1667, 1.0, 0.0703], ["C", 0.3333, 0.3333, 0.0703], ["C", 0.5, 0.6667, 0.0703], ["C", 0.5, 0.1667, 0.0703], ["C", 0.6667, 0.5, 0.0703], ["C", 0.8333, 0.8333, 0.0703], ["C", 0.6667, 1.0, 0.0703], ["C", 0.8333, 0.3333, 0.0703], ["C", 0.0, 0.6667, 0.0703], ["C", 0.0, 0.1667, 0.0703], ["Si", 0.1667, 0.5, 0.1126], ["Si", 0.3333, 0.8333, 0.1126], ["Si", 0.1667, 1.0, 0.1126], ["Si", 0.3333, 0.3333, 0.1126], ["Si", 0.5, 0.6667, 0.1126], ["Si", 0.5, 0.1667, 0.1126], ["Si", 0.6667, 0.5, 0.1126], ["Si", 0.8333, 0.8333, 0.1126], ["Si", 0.6667, 1.0, 0.1126], ["Si", 0.8333, 0.3333, 0.1126], ["Si", 0.0, 0.6667, 0.1126], ["Si", 0.0, 0.1667, 0.1126], ["C", 0.1667, 0.6667, 0.1267], ["C", 0.3333, 0.0, 0.1267], ["C", 0.1667, 0.1667, 0.1267], ["C", 0.3333, 0.5, 0.1267], ["C", 0.5, 0.8333, 0.1267], ["C", 0.5, 0.3333, 0.1267], ["C", 0.6667, 0.6667, 0.1267], ["C", 0.8333, 0.0, 0.1267], ["C", 0.6667, 0.1667, 0.1267], ["C", 0.8333, 0.5, 0.1267], ["C", 0.0, 0.8333, 0.1267], ["C", 0.0, 0.3333, 0.1267], ["Si", 0.1667, 0.6667, 0.1689], ["Si", 0.3333, 0.0, 0.1689], ["Si", 0.1667, 0.1667, 0.1689], ["Si", 0.3333, 0.5, 0.1689], ["Si", 0.5, 0.8333, 0.1689], ["Si", 0.5, 0.3333, 0.1689], ["Si", 0.6667, 0.6667, 0.1689], ["Si", 0.8333, 0.0, 0.1689], ["Si", 0.6667, 0.1667, 0.1689], ["Si", 0.8333, 0.5, 0.1689], ["Si", 0.0, 0.8333, 0.1689], ["Si", 0.0, 0.3333, 0.1689], ["C", 1.0, 0.5, 0.1829], ["C", 0.1667, 0.8333, 0.1829], ["C", 0.0, 0.0, 0.1829], ["C", 0.1667, 0.3333, 0.1829], ["C", 0.3333, 0.6667, 0.1829], ["C", 0.3333, 0.1667, 0.1829], ["C", 0.5, 0.5, 0.1829], ["C", 0.6667, 0.8333, 0.1829], ["C", 0.5, 1.0, 0.1829], ["C", 0.6667, 0.3333, 0.1829], ["C", 0.8333, 0.6667, 0.1829], ["C", 0.8333, 0.1667, 0.1829], ["Si", 1.0, 0.5, 0.2252], ["Si", 0.1667, 0.8333, 0.2252], ["Si", 0.0, 0.0, 0.2252], ["Si", 0.1667, 0.3333, 0.2252], ["Si", 0.3333, 0.6667, 0.2252], ["Si", 0.3333, 0.1667, 0.2252], ["Si", 0.5, 0.5, 0.2252], ["Si", 0.6667, 0.8333, 0.2252], ["Si", 0.5, 1.0, 0.2252], ["Si", 0.6667, 0.3333, 0.2252], ["Si", 0.8333, 0.6667, 0.2252], ["Si", 0.8333, 0.1667, 0.2252], ["C", 0.1667, 0.6667, 0.2393], ["C", 0.3333, 0.0, 0.2393], ["C", 0.1667, 0.1667, 0.2393], ["C", 0.3333, 0.5, 0.2393], ["C", 0.5, 0.8333, 0.2393], ["C", 0.5, 0.3333, 0.2393], ["C", 0.6667, 0.6667, 0.2393], ["C", 0.8333, 0.0, 0.2393], ["C", 0.6667, 0.1667, 0.2393], ["C", 0.8333, 0.5, 0.2393], ["C", 0.0, 0.8333, 0.2393], ["C", 0.0, 0.3333, 0.2393], ["H", 0.1667, 0.6667, 0.2633], ["H", 0.3333, 0.0, 0.2633], ["H", 0.1667, 0.1667, 0.2633], ["H", 0.3333, 0.5, 0.2633], ["H", 0.5, 0.8333, 0.2633], ["H", 0.5, 0.3333, 0.2633], ["H", 0.6667, 0.6667, 0.2633], ["H", 0.8333, 0.0, 0.2633], ["H", 0.6667, 0.1667, 0.2633], ["H", 0.8333, 0.5, 0.2633], ["H", 0.0, 0.8333, 0.2633], ["H", 0.0, 0.3333, 0.2633], ["O", 0.9948, 0.4859, 0.649], ["O", 0.7998, 0.7175, 0.7171], ["N", 0.3274, 0.1621, 0.9612], ["Zr", 0.9945, 0.8602, 0.8754], ["Zr", 0.6946, 0.0556, 0.6738], ["Zr", 0.8326, 0.8316, 0.6774], ["Zr", 0.9614, 0.6526, 0.8159], ["O", 0.5597, 0.0449, 0.7136], ["O", 0.8584, 0.9005, 0.9031], ["O", 0.7501, 0.8496, 0.763], ["O", 0.8401, 0.3807, 0.7594], ["O", 0.3399, 0.1676, 0.8136], ["O", 0.2532, 0.5555, 0.9019], ["O", 0.1407, 0.0631, 0.758], ["O", 0.6584, 0.1004, 0.7687], ["O", 0.5552, 0.5808, 0.794], ["Zr", 0.4989, 0.3452, 0.6755], ["La", 0.2445, 0.7006, 0.86], ["O", 0.9989, 0.4869, 0.9639], ["O", 0.3, 0.6326, 0.9631], ["O", 0.6352, 0.1916, 0.8552], ["Zr", 0.5148, 0.3803, 0.8029], ["O", 0.8388, 0.6557, 0.965], ["Zr", 0.1296, 0.1168, 0.8034], ["O", 0.7607, 0.0254, 0.839], ["La", 0.3172, 0.8697, 0.6843], ["Zr", 0.1527, 0.1194, 0.6762], ["O", 0.3437, 0.155, 0.703], ["La", 0.1968, 0.4738, 0.6889], ["O", 0.3857, 0.9033, 0.9014], ["Zr", 0.9481, 0.8673, 0.7488], ["O", 0.3003, 0.3394, 0.7803], ["O", 0.4218, 0.9198, 0.842], ["O", 0.8283, 0.3629, 0.9086], ["Zr", 0.6354, 0.9347, 0.7405], ["O", 0.1185, 0.5984, 0.797], ["Zr", 0.8666, 0.4907, 0.6808], ["O", 0.8028, 0.2868, 0.6993], ["O", 0.0058, 0.241, 0.9153], ["Zr", 0.4267, 0.5163, 0.8744], ["O", 0.4063, 0.4307, 0.7081], ["O", 0.728, 0.4423, 0.8113], ["La", 0.723, 0.8098, 0.8163], ["O", 0.1127, 0.8133, 0.8435], ["Zr", 0.198, 0.4505, 0.7949], ["Zr", 0.6632, 0.2535, 0.7339], ["La", 0.3635, 0.1041, 0.8613], ["O", 0.9894, 0.9911, 0.6477], ["O", 0.9629, 0.5101, 0.8459], ["Zr", 0.436, 0.3372, 0.935], ["O", 0.5036, 0.2106, 0.9113], ["O", 0.6488, 0.3322, 0.9637], ["O", 0.1769, 0.9763, 0.8999], ["O", 0.9627, 0.9106, 0.7982], ["Zr", 0.6856, 0.2139, 0.9326], ["O", 0.838, 0.6642, 0.652], ["O", 0.3118, 0.3338, 0.8991], ["O", 0.3356, 0.1796, 0.6479], ["O", 0.7752, 0.9707, 0.7073], ["Zr", 0.599, 0.9877, 0.8668], ["O", 0.5168, 0.3126, 0.7575], ["O", 0.0005, 0.0114, 0.9634], ["N", 0.6875, 0.8601, 0.6532], ["Zr", 0.765, 0.7028, 0.9305], ["Zr", 0.0311, 0.5538, 0.7503], ["O", 0.168, 0.8571, 0.6494], ["O", 0.1743, 0.8345, 0.9633], ["O", 0.6629, 0.4216, 0.7063], ["La", 0.0583, 0.2627, 0.8657], ["O", 0.9682, 0.7028, 0.7678], ["O", 0.1656, 0.4714, 0.75], ["O", 0.505, 0.5059, 0.9638], ["La", 0.4759, 0.7841, 0.9302], ["La", 0.5815, 0.5931, 0.7399], ["O", 0.5927, 0.5479, 0.9065], ["O", 0.8492, 0.1808, 0.6468], ["O", 0.4996, 0.4944, 0.6498], ["O", 0.6653, 0.3481, 0.6495], ["O", 0.8173, 0.168, 0.9638], ["Zr", 0.1191, 0.4426, 0.9376], ["O", 0.177, 0.3365, 0.9647], ["O", 0.9055, 0.6833, 0.9013], ["O", 0.0328, 0.9443, 0.7036], ["Zr", 0.2944, 0.2492, 0.7377], ["O", 0.1635, 0.3058, 0.6504], ["N", 0.0398, 0.2582, 0.8091], ["Zr", 0.8719, 0.0409, 0.9359], ["O", 0.5199, 0.7453, 0.8717], ["O", 0.3162, 0.6652, 0.6529], ["La", 0.7887, 0.2438, 0.8084], ["O", 0.4736, 0.7431, 0.7331], ["O", 0.5012, 0.4079, 0.8497], ["La", 0.7431, 0.4547, 0.872], ["O", 0.8316, 0.7054, 0.8439], ["O", 0.4911, 0.0003, 0.9608], ["O", 0.2736, 0.491, 0.8414], ["N", 0.6963, 0.8361, 0.9573], ["O", 0.093, 0.0767, 0.8506], ["N", 0.0519, 0.6004, 0.7066], ["Zr", 0.3011, 0.9871, 0.9356], ["O", 0.1364, 0.2351, 0.7094], ["O", 0.6858, 0.0358, 0.9107], ["N", 0.5059, 0.0032, 0.6522]]}, "definitions": "The barrier for holes is the channel's valence edge less the insulator's, and that for electrons is the insulator's conduction edge less the channel's. By our own rule, the glass's valence edge passes over one filled level for every 20 anions, which in oxides usually puts it 0.2 to 0.7 eV under the highest, and with nitrogen can put it further. Its conduction edge passes over up to as many empty levels that are spread over fewer than ten atoms.", "run_times": ["r²SCAN and HSE06 on the channel's crystal (8 atoms): 8 s on 16 vCPUs (Intel Xeon).", "melt, quench and vibrations of the glass with PET-MAD, 6 runs (94 atoms): 1,586 to 2,469 s each on 4 vCPUs (AMD EPYC).", "r²SCAN relaxation of the glass in the DFT code, 6 runs (94 atoms): 248 to 371 s each on 16 vCPUs (Intel Xeon).", "levels of the glass in the DFT code, once with HSE06 and twice with dielectric-dependent PBE0, 6 runs (94 atoms): 337 to 538 s each on 16 vCPUs (Intel Xeon).", "melt and quench of the insulator on the channel with PET-MAD, 10 runs (271 atoms): 1,190 to 2,723 s each on 16 vCPUs (AMD EPYC).", "r²SCAN relaxation of the stack in the DFT code, 10 runs (367 atoms): 217 to 417 s each on 16 vCPUs (Intel Xeon)."]}